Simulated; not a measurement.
{"formula": "Ce2CuSbS5", "space_group": "Ima2", "property": "a calculation that gave no result", "of": {"calculation": "the electrons' response", "settings": {"functional": "hse06"}}, "method": {"name": "the electrons' response in HSE06, for the crystal as relaxed in r²SCAN", "program": "dft"}, "notes": ["The remaining notes are on the crystal's structure and ground state.", "r²SCAN leaves the 4f electron of trivalent Ce at the Fermi level, which can make an insulator a metal. A partly filled 4f shell has several states in r²SCAN, and a calculation can end in one that is up to 0.1 eV per atom above the lowest.", "Beside the open 4f shell of trivalent Ce, Eu or Yb, the gap in r²SCAN usually opens at the 4f levels, and was 4 to 8 times too narrow in our tests on five oxides.", "r²SCAN can choose the wrong magnetic order, or give one to a crystal that really has none."], "caution": "The crystal's structure or ground state is in some doubt; see the notes after the results.", "structure": {"cell": {"a": 13.255, "b": 7.535, "c": 7.65}, "sites": [["Ce", "4a", 0, 0, 0], ["Ce", "4b", 0.25, 0.139, 0.3849], ["Cu", "4a", 0, 0, 0.5339], ["Sb", "4b", 0.25, 0.6759, 0.2178], ["S", "4b", 0.25, 0.5094, 0.498], ["S", "8c", 0.1052, 0.1828, 0.6703], ["S", "8c", 0.1015, 0.6572, 0.8304]], "relaxed_in": "r²SCAN", "starting_structure": "a measured one from the Crystallography Open Database"}, "ground_state": {"method": "r²SCAN", "program": "dft", "energy_above_hull_meV_per_atom": 29, "magnetic_order": "antiferromagnetic"}, "notes_on_the_results": {"notes": ["The electrons did not reach self-consistency.", "The remaining notes are on the crystal's structure and ground state.", "The ground state's band edges weren't searched for again with spin–orbit coupling, so its gap with that may be too wide."]}, "run_times": {"this_calculation": ["HSE06 single point, with its SCF unconverged, 2 runs (36 atoms, 15 k-points, spin-polarised): 6.8 to 21 min each on 16 vCPUs (Intel Xeon)."]}}